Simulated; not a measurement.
{"formula": "CsRuH2F8", "space_group": "C2/m", "property": "refractive index and optical absorption", "method": {"name": "r²SCAN by independent particles, moved to HSE06's gap, without excitons, local fields, phonons or spin–orbit coupling", "program": "dft", "known_error": "We have no test on magnets, and in our tests on 54 other crystals with direct gaps over 1.2 eV, it missed the refractive index measured below the gap by 3% on average."}, "notes": ["In a magnet one shift for all transitions is crude, and those within an ion's own shell, which colour many such crystals, are missing.", "The onsets share the error of HSE06's gap. In our one test on a magnet of a 4d or 5d metal HSE06's gap was about 2 eV wider than the measured one, and in 44 magnetic insulators of 3d metals it missed by 0.7 eV on average.", "The remaining notes are on the crystal's structure and ground state.", "r²SCAN can choose the wrong magnetic order, or give one to a crystal that really has none."], "caution": "The crystal's structure or ground state is in some doubt; see the notes after the results.", "values": {"refractive_index_at_long_wavelengths": 1.52, "electronic_permittivity": 2.3, "refractive_index_at_589_nm": 1.54, "refractive_index_at_589_nm_by_polarisation": {"at 4° from a": 1.51, "nearly perpendicular to the ac plane": 1.53, "perpendicular to the ab plane": 1.57}, "birefringence_at_long_wavelengths": 0.056, "birefringence_at_589_nm": 0.06, "abbe_number": 31, "onset_of_direct_absorption_at_1_per_μm_eV": 3.9, "onset_above_band_gap_eV": 0.13, "onset_of_direct_absorption_at_10_per_μm_eV": 5.57, "direct_absorption_at_589_nm_per_μm": 0, "efficiency_of_an_ideal_solar_cell_0.5_μm_thick_by_direct_absorption_percent": 0.1}, "structure": {"cell": {"a": 8.898, "b": 5.536, "c": 8.276, "beta": 103.29}, "sites": [["Cs", "2a", 0, 0, 0], ["Ru", "2c", 0, 0, 0.5], ["H", "4i", 0.2977, 0, 0.751], ["F", "4i", 0.2173, 0, 0.5567], ["F", "4i", 0.3204, 0, 0.8692], ["F", "8j", 0.0009, 0.2338, 0.662]], "relaxed_in": "r²SCAN", "starting_structure": "a calculated one from the Alexandria database"}, "ground_state": {"method": "r²SCAN", "program": "dft", "energy_above_hull_meV_per_atom": 27, "magnetic_order": "antiferromagnetic"}, "notes_on_the_results": {"notes": ["Every transition is moved up by 1.64 eV, which makes the least direct gap 3.77 eV, as in HSE06. That is also its band gap.", "The transition across r²SCAN's least direct gap is forbidden or nearly so: its Kane energy 2|p|²/m is under 0.01 eV. The first transition at that point whose mean Kane energy is 1 eV or more lies 2.21 eV higher.", "Some polarisation reaches 1 per μm at 3.81 eV, and at 3.91 eV all of them do, a spread of 0.09 eV. The first polarisation lies at 38° from a and the last at 38° from a, 68° apart. In between, the strongest absorption falls back to 0.94 per μm, at 3.88 eV.", "Up to 11 eV, the mean ε₂, smoothed by 0.1 eV, has 5 peaks, of which the lowest in energy and the most prominent are 0.21 at 4.0 eV, 4.8 at 5.9 eV, 3.0 at 9.5 eV and 3.1 at 10.2 eV.", "The remaining notes are on the crystal's structure and ground state.", "The crystal's relaxation began in space group P-1 with 12 atoms in the primitive cell, and ended within 0.03 Å of the higher symmetry of space group C2/m.", "Without a U, the gap in r²SCAN of a compound with moments on an open d shell can be several times too narrow.", "The ground state leaves out spin–orbit coupling, which is strong on Ru, and can change or remove the moments, and with them the order and any gap."]}, "run_times": {"this_property": ["HSE06 single point with band energies (24 atoms, 24 k-points, bands at 4 k-points, spin-polarised): 84 s on 16 vCPUs (Intel Xeon).", "r²SCAN single point with independent-particle optics (24 atoms, 105 k-points, 174 bands, k·p interpolation between the k-points, spin-polarised): 2.5 min on 16 vCPUs (Intel Xeon).", "r²SCAN single point with independent-particle optics (24 atoms, 105 k-points, 1 k-point for the optics, 46 empty bands, spin-polarised): 77 s on 16 vCPUs (Intel Xeon).", "Together these used 83 vCPU-minutes."]}}